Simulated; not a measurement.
{"formula": "Li4CuOsO6", "space_group": "C2", "property": "magnetic ground state among collinear orders", "method": {"name": "r²SCAN", "program": "dft", "known_error": "On insulators without a U in our tests, it told rightly whether a magnet has a net moment or is an antiferromagnet in 124 of 135, missed measured ordered moments by 0.4 μB on average, and gave an order to 9 of 22 that really have none. Its competing phases and elements may have used any of our builds. Put on one zero, their energies agreed within 0.13 meV per atom in nine of ten, but about one magnetic run in fifty ended in another state."}, "notes": ["The moments are spins alone, and a site's is that within a sphere whose radius is about 0.4 of its atom's shortest bond. That holds only a third to three quarters of a 4d or 5d ion's spin.", "The values with spin–orbit coupling rest on a further run, with no atom moved and the spins started along c. All the others leave it out.", "r²SCAN binds monovalent Cu in oxides too weakly against divalent Cu and the metal, by about 0.1 eV for each Cu atom in our test against measurement. So it makes Cu₂O unstable against CuO and Cu, though the real one is stable.", "The magnetic orders were compared without spin–orbit coupling, which is strong on Os, and can change which is lowest."], "caution": "Some of these results are doubtful; see the notes after them.", "structure": {"cell": {"a": 5.082, "b": 8.801, "c": 5.029, "beta": 109.8}, "sites": [["Li", "2a", 0, 0, 0], ["Li", "2a", 0, 0.3219, 0], ["Li", "2a", 0, 0.6725, 0], ["Li", "2b", 0, 0.1639, 0.5], ["Cu", "2b", 0, 0.8311, 0.5], ["Os", "2b", 0, 0.4974, 0.5], ["O", "4c", 0.2396, 0.4923, 0.2711], ["O", "4c", 0.2284, 0.6584, 0.7337], ["O", "4c", 0.2439, 0.3417, 0.7317]], "relaxed_in": "r²SCAN", "starting_structure": "a calculated one from the Open Quantum Materials Database"}, "values": {"magnetic_order": "ferrimagnetic", "kind_of_order_is_decided_in_this_method": true, "net_moment_μB_per_formula_unit": 1.0, "magnetisation_T": 0.11, "site_moments_μB": {"Cu": -0.83, "Os": 1.16}, "with_spin_orbit": {"sizes_of_spin_moments_μB": {"Cu": 0.82, "Os": 1.11}, "net_spin_moment_μB_per_formula_unit": 0.91}, "without_it_on_the_same_k_points": {"sizes_of_spin_moments_μB": {"Cu": 0.83, "Os": 1.16}, "net_spin_moment_μB_per_formula_unit": 1.0}, "list_of_orders": [{"order": "the ground state's order (spins opposed in all of the Cu–Os pairs at 2.93 Å, all at 5.02 Å and none of the Cu–Cu pairs at 5.03 Å)", "energy_meV_per_magnetic_atom": 0}, {"order": "spins opposed in all of the Cu–Os pairs at 2.93 Å, none at 5.02 Å and all of the Cu–Cu pairs at 5.03 Å", "energy_meV_per_magnetic_atom": 0.1}, {"order": "spins opposed in 2/3 of the Cu–Os pairs at 2.93 Å, all at 5.02 Å and none of the Cu–Cu pairs at 5.03 Å", "energy_meV_per_magnetic_atom": 60}]}, "ground_state": {"method": "r²SCAN", "program": "dft", "energy_above_hull_meV_per_atom": 16}, "notes_on_the_results": {"notes": ["By their coarse meshes of k-points, the list's energies can be several meV off.", "Spins are opposed in all of the Cu–Os pairs at 2.93 Å.", "This is the lowest state found from 13 collinear starts. The list's distances and energies, per Cu or Os atom, are from rougher runs with fewer k-points, on the structure relaxed from parallel spins. Some spins of a parallel start turned over by themselves, so there is no relaxed parallel state to compare with. The list leaves out further states, from +61 up.", "Without a U, the gap in r²SCAN of a compound with moments on an open d shell can be several times too narrow."]}}